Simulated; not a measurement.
{"formula": "Al8O5(BO4)(BO3)3", "space_group": "C2/m", "property": "elastic stiffness", "method": {"name": "r²SCAN, from the stresses under strains of about 1% with the atoms relaxed, at 0 K", "program": "dft", "known_error": "In our tests of r²SCAN on semiconductors and insulators without moments, the bulk modulus was typically 6% from the measured one (167 crystals), and the shear modulus 4%, mostly too high (57)."}, "notes": ["The constants are the independent ones, in Voigt's notation, with x along a and y in the plane of a and b.", "The first three moduli are a polycrystal's, as Hill's means of Reuss's and Voigt's bounds, and they give the sound speeds and the Debye temperature. The hydrostatic bulk modulus is a single crystal's, in the limit of zero pressure. The minimum conductivity is Cahill's estimate of what vibrations alone would carry in the same solid fully disordered, at high temperature, and isn't the crystal's.", "An elastically stable crystal can still have unstable vibrations.", "The remaining notes are on the crystal's structure and ground state.", "The gap in r²SCAN is typically 20 to 30% too narrow, by our tests."], "values": {"bulk_modulus_GPa": 158, "shear_modulus_GPa": 94.4, "young_modulus_GPa": 236, "poisson_ratio": 0.25, "elastically_stable": true, "elastic_constants_GPa": {"C11": 224, "C12": 89.1, "C13": 110, "C22": 390, "C23": 100, "C33": 242, "C44": 104, "C55": 96.1, "C66": 102, "C15": -7.4, "C25": 5.0, "C35": -13.2, "C46": 2.6}, "density_g_per_cm3": 2.96, "hydrostatic_bulk_modulus_GPa": 155, "bulk_modulus_bounds_GPa": [155, 162], "shear_modulus_bounds_GPa": [91.4, 97.4], "universal_anisotropy_index": 0.37, "bulk_over_shear_modulus": 1.68, "young_moduli_along_x_y_z_GPa": [169, 336, 178], "linear_compressibilities_along_x_y_z_per_TPa": [2.8, 1.32, 2.34], "longitudinal_sound_speed_km_per_s": 9.8, "transverse_sound_speed_km_per_s": 5.65, "mean_sound_speed_km_per_s": 6.27, "debye_temperature_K": 860, "minimum_lattice_thermal_conductivity_W_per_m_K": 2.5}, "structure": {"cell": {"a": 14.753, "b": 5.536, "c": 15.057, "beta": 91.1}, "sites": [["Al", "4e", 0.25, 0.25, 0], ["Al", "4f", 0.25, 0.25, 0.5], ["Al", "4i", 0.0694, 0, 0.0687], ["Al", "4i", 0.1704, 0, 0.3442], ["Al", "4i", 0.3062, 0, 0.1583], ["Al", "4i", 0.362, 0, 0.3371], ["Al", "8j", 0.0014, 0.2439, 0.7554], ["B", "4i", 0.1115, 0, 0.6127], ["B", "4i", 0.1234, 0, 0.8827], ["B", "4i", 0.3726, 0, 0.6304], ["B", "4i", 0.3986, 0, 0.8963], ["O", "4i", 0.0565, 0, 0.9512], ["O", "4i", 0.0703, 0, 0.2835], ["O", "4i", 0.0734, 0, 0.7992], ["O", "4i", 0.1798, 0, 0.5516], ["O", "4i", 0.1962, 0, 0.0622], ["O", "4i", 0.2591, 0, 0.2674], ["O", "4i", 0.2902, 0, 0.4329], ["O", "4i", 0.3328, 0, 0.9584], ["O", "4i", 0.4193, 0, 0.2239], ["O", "4i", 0.4334, 0, 0.6994], ["O", "8j", 0.0656, 0.2843, 0.1355], ["O", "8j", 0.0789, 0.2174, 0.6435], ["O", "8j", 0.1604, 0.286, 0.4045], ["O", "8j", 0.1813, 0.2162, 0.8937]], "relaxed_in": "r²SCAN", "starting_structure": "a calculated one from the Open Quantum Materials Database"}, "ground_state": {"method": "r²SCAN", "program": "dft", "energy_above_hull_meV_per_atom": 0, "magnetic_order": "none"}, "run_times": {"this_property": ["r²SCAN relaxation in a fixed cell for the elastic constants, 9 runs (60 atoms, 40 k-points): from 19 s (2 steps) to 63 s (6 steps) on 16 vCPUs (AMD EPYC), summing to 6.5 min."]}}